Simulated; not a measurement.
{"property": "binding energies and charge levels of a defect pair", "host": "zinc-blende AlAs", "formula": "AlAs", "space_group": "F-43m", "defect": "a vacancy of Al next to a vacancy of As", "symbol": "v_Al–v_As", "method": "The defects' values and the gaps are calculated by DFT, and not measured. The main ones are the hybrid HSE06's, with r²SCAN's beside them where those were obtained. The program is the DFT code (and for some runs version 0.2.0), a plane-wave PAW code, at 420 eV, with one mean-value k-point in each supercell. In every functional the cell is held at r²SCAN's lattice, and the host's sites and the distances between them are r²SCAN's. At each charge r²SCAN relaxed many starts in the small cell (sites, bonds made or broken, spins and random moves), and the best of those in the main cell. HSE06 then relaxed the best few at the charges that might be stable, with further starts where a carrier might settle on one atom. In the main cell the lowest states' energies add r²SCAN's change from that k-point to a 2×2×2 mesh. Charged cells have Kumagai and Oba's correction (Phys. Rev. B 89, 195205), by our own code, with the static permittivity. Band edges are the perfect crystal's in the same functional, a hybrid's from a coarse mesh plus r²SCAN's change to a fine one, and they aren't shifted to the measured gap. As a check of the size, r²SCAN's lowest structures were relaxed again in the large cell. There is no spin–orbit coupling, dispersion term or vibrational energy. Each run's spin is collinear and fixed. Open shells with no net spin were tried only on dangling bonds in a covalent crystal, or where some moments had turned over by themselves. Holes on separate anions were mostly tried only with parallel spins, so their net spin is undecided.", "known_error": "Against 60 measured levels of pairs, most of them in Si and none a deep one in an oxide, this method's HSE06 missed by 0.09 eV on average and by at most 0.42, so close levels or spins may be in the wrong order, and 14 of the 60 came out metastable or at or beyond a band's edge. Against 18 measured binding energies HSE06 missed by 0.21 eV on average and by at most 0.74, nearly always binding too strongly. Other functionals' values weren't checked against measurements. Levels in wide-gap oxides and nitrides are probably less sure, since they move with the share of exact exchange. The large cell moved about 95% of r²SCAN's levels and bindings by 0.09 eV or less, though it tends to move a layered host's further. Searching 61 defects again, with three times the random moves, found a lower state in HSE06 for 5 of them, by 0.2 to 0.5 eV, and at 7 of 183 stable charges.", "definitions": "The two parts are nearest neighbours of their kinds of site, and an interstitial lies beside its partner or on an atom beside it. A binding energy is the separate parts' energy less the pair's, so it's positive where they attract. At a fixed charge the parts share it in the cheapest way that their counted states allow, which may leave a hole (h⁺) or an electron (e⁻) to the crystal. At a given Fermi level each has its own stable charge, and electrons come and go at that level. A neutral defect is the lowest of its neutral state and its charged ones with their carriers given to the crystal, at the band's edge or self-trapped. Each charge has the lowest sites, shape and spin that were found for it, so a level may join states on unlike sites. Levels are thermodynamic. Stable charges, structures and unlabelled values are HSE06's. A level at or just beyond an edge is of a localised state, and may lie inside the real gap, above all where HSE06's is too narrow. Another functional's values are for the same charges, from its own valence band, and may lie outside its own gap. They're left out where no such state was obtained in it, or its lowest isn't counted. A state isn't counted if a carrier has over 30% of its weight spread on the far half of the atoms, so shallow, hydrogen-like levels are missing, and such a donor or acceptor shows as charged across the gap. Nor is one in which the host breaks down at an extreme charge, by joining its anions with more holes than the parts bring or by further atoms leaving their sites, though most that have a milder charge's shape do count, as do most pairs with v_O at +2. Such states weren't searched in full. A state's energy is its cell's less the perfect cell's, with its electrons exchanged at the valence band's top and no reservoir for its atoms. Its nearest atoms are in Å from its middle. An atom's moment is the spin in its share of the cell, which can be a neighbour's dangling bond's. A small v is a vacancy.", "notes_with_values_in_HSE06_unless_they_name_another_method": ["Some of these results are doubtful; see the notes after them."], "band_gap_eV": {"HSE06": 2.09, "r2SCAN": 1.82}, "binding_energies": {"at_fixed_charge": [{"reaction": "v_Al(0) + v_As(+2) → v_Al–v_As(+2)", "binding_eV": {"HSE06": 2.25, "r2SCAN": 2.1, "r2SCAN_in_the_large_cell": 2.1}}, {"reaction": "v_Al(0) + v_As(+1) → v_Al–v_As(+1)", "binding_eV": {"HSE06": 2.23, "r2SCAN": 2.04, "r2SCAN_in_the_large_cell": 2.01}}, {"reaction": "v_Al(-1) + v_As(+1) → v_Al–v_As(0)", "binding_eV": {"HSE06": 2.42, "r2SCAN": 2.22, "r2SCAN_in_the_large_cell": 2.16}}, {"reaction": "v_Al(-3) + v_As(+1) → v_Al–v_As(-2)", "binding_eV": {"HSE06": 2.45, "r2SCAN": 2.41, "r2SCAN_in_the_large_cell": 2.42}}], "by_fermi_level_in_HSE06": [{"fermi_level": "the valence band's top", "reaction": "v_Al(+1) + v_As(+3) + 2 e⁻ → v_Al–v_As(+2)", "binding_eV": {"HSE06": 1.71}}, {"fermi_level": "mid-gap", "reaction": "v_Al(-1) + v_As(+1) → v_Al–v_As(0)", "binding_eV": {"HSE06": 2.42}}, {"fermi_level": "the conduction band's bottom", "reaction": "v_Al(-3) + v_As(-1) → v_Al–v_As(-2) + 2 e⁻", "binding_eV": {"HSE06": 0.85}}], "between_neutral_defects_in_HSE06": {"binding_eV": {"HSE06": 3.05}, "with_their_carriers_in_the_crystal": []}, "further_apart_in_r2SCAN": {"charge": 0, "about": "Some pairings beyond nearest neighbours, on the nearest pair's kinds of site, each relaxed once at its spin, with no search. A negative energy means that it's bound more strongly.", "pairings": [{"sites_apart_Å": 4.71, "energy_above_the_nearest_pair_eV": {"r2SCAN": 1.93}}]}}, "stable_charges_in_HSE06": [2, 1, 0, -2], "charge_transition_levels": [{"transition": "(+2/+1)", "above_valence_band_eV": {"HSE06": 0.22, "r2SCAN": 0.07, "r2SCAN_in_the_large_cell": 0.1}, "below_conduction_band_in_HSE06_eV": 1.87}, {"transition": "(+1/0)", "above_valence_band_eV": {"HSE06": 0.56, "r2SCAN": 0.4, "r2SCAN_in_the_large_cell": 0.41}, "below_conduction_band_in_HSE06_eV": 1.53}, {"transition": "(0/-2)", "above_valence_band_eV": {"HSE06": 1.2, "r2SCAN": 0.94, "r2SCAN_in_the_large_cell": 0.91}, "below_conduction_band_in_HSE06_eV": 0.89}], "levels_of_metastable_charges_between": [{"transition": "(0/-1)", "above_valence_band_eV": {"HSE06": 1.34, "r2SCAN": 0.99}, "below_conduction_band_in_HSE06_eV": 0.75}, {"transition": "(-1/-2)", "above_valence_band_eV": {"HSE06": 1.05, "r2SCAN": 0.88}, "below_conduction_band_in_HSE06_eV": 1.04}], "parts_alone": {"v_Al": {"stable_charges_in_HSE06": [1, 0, -1, -2, -3], "charge_transition_levels": [{"transition": "(+1/0)", "above_valence_band_eV": {"HSE06": 0.08, "r2SCAN": -0.07}, "below_conduction_band_in_HSE06_eV": 2.01}, {"transition": "(0/-1)", "above_valence_band_eV": {"HSE06": 0.74, "r2SCAN": 0.57, "r2SCAN_in_the_large_cell": 0.56}, "below_conduction_band_in_HSE06_eV": 1.35}, {"transition": "(-1/-2)", "above_valence_band_eV": {"HSE06": 1.05, "r2SCAN": 0.87, "r2SCAN_in_the_large_cell": 0.88}, "below_conduction_band_in_HSE06_eV": 1.04}, {"transition": "(-2/-3)", "above_valence_band_eV": {"HSE06": 1.38, "r2SCAN": 1.2, "r2SCAN_in_the_large_cell": 1.19}, "below_conduction_band_in_HSE06_eV": 0.72}]}, "v_As": {"stable_charges_in_HSE06": [3, 1, -1], "charge_transition_levels": [{"transition": "(+3/+1)", "above_valence_band_eV": {"HSE06": 0.33, "r2SCAN": 0.07, "r2SCAN_in_the_large_cell": 0.08}, "below_conduction_band_in_HSE06_eV": 1.76}, {"transition": "(+1/-1)", "above_valence_band_eV": {"HSE06": 1.29, "r2SCAN": 1.13, "r2SCAN_in_the_large_cell": 1.11}, "below_conduction_band_in_HSE06_eV": 0.8}], "levels_of_metastable_charges_between": [{"transition": "(+3/+2)", "above_valence_band_eV": {"HSE06": 0.46, "r2SCAN": 0.13, "r2SCAN_in_the_large_cell": 0.14}, "below_conduction_band_in_HSE06_eV": 1.63}, {"transition": "(+2/+1)", "above_valence_band_eV": {"HSE06": 0.2, "r2SCAN": 0.01, "r2SCAN_in_the_large_cell": 0.01}, "below_conduction_band_in_HSE06_eV": 1.89}, {"transition": "(+1/0)", "above_valence_band_eV": {"HSE06": 1.38, "r2SCAN": 1.14, "r2SCAN_in_the_large_cell": 1.13}, "below_conduction_band_in_HSE06_eV": 0.72}, {"transition": "(0/-1)", "above_valence_band_eV": {"HSE06": 1.21, "r2SCAN": 1.11, "r2SCAN_in_the_large_cell": 1.09}, "below_conduction_band_in_HSE06_eV": 0.88}]}}, "states": [{"method": "HSE06, with r²SCAN's change to the finer mesh in its energy", "charge": 4, "stable_for_fermi_levels_eV": null, "net_spin_μB": 0, "structure": "A 4-fold site of As is empty. A 4-fold site of Al is empty. The two empty sites are 2.46 Å apart.", "energy_eV": {"HSE06": 5401.831}, "of_which_Kumagai_Oba_correction_eV": 1.116}, {"method": "HSE06, with r²SCAN's change to the finer mesh in its energy", "charge": 3, "stable_for_fermi_levels_eV": null, "net_spin_μB": 1, "structure": "A 4-fold site of As is empty. A 4-fold site of Al is empty. The two empty sites are 2.46 Å apart. Its largest moments, in μB, are 0.64 on As, 0.64 on As and -0.56 on As. With opposed moments it may be a broken-symmetry stand-in, in which case the true spin state and the gaps to other spins may differ.", "energy_eV": {"HSE06": 5400.995}, "of_which_Kumagai_Oba_correction_eV": 0.64}, {"method": "HSE06, with r²SCAN's change to the finer mesh in its energy", "charge": 2, "stable_for_fermi_levels_eV": [0.0, 0.22], "net_spin_μB": 2, "structure": "A 4-fold site of Al is empty. A 4-fold site of As is empty. The two empty sites are 2.46 Å apart. Its largest moments, in μB, are 0.56 on As, 0.43 on As and 0.37 on As.", "energy_eV": {"HSE06": 5400.613}, "of_which_Kumagai_Oba_correction_eV": 0.215, "nearest_atoms": ["As -2.03 -0.57 2.04", "As 0.60 2.06 2.08", "As -2.14 2.13 -0.67", "Al 2.46 -2.47 1.06", "Al -1.05 -2.47 -2.47", "Al 2.47 1.05 -2.47"], "next_state_found": {"method": "HSE06, with r²SCAN's change to the finer mesh in its energy", "higher_by_eV": {"HSE06": 0.05}, "net_spin_μB": 0, "structure": "A 4-fold site of As is empty. A 4-fold site of Al is empty. The two empty sites are 2.46 Å apart. Its largest moments, in μB, are 0.63 on As and -0.58 on As. With opposed moments it may be a broken-symmetry stand-in, in which case the true spin state and the gaps to other spins may differ."}}, {"method": "HSE06, with r²SCAN's change to the finer mesh in its energy", "charge": 1, "stable_for_fermi_levels_eV": [0.22, 0.56], "net_spin_μB": 1, "structure": "A 4-fold site of As is empty. A 4-fold site of Al is empty. The two empty sites are 2.46 Å apart. Its largest moments, in μB, are 0.60 on As.", "energy_eV": {"HSE06": 5400.833}, "of_which_Kumagai_Oba_correction_eV": -0.0, "nearest_atoms": ["As 1.92 -2.01 -0.56", "As 1.93 0.56 2.01", "As -0.70 -2.15 2.15", "Al 1.07 2.45 -2.45", "Al -2.44 -1.07 -2.48", "Al -2.44 2.48 1.07"], "next_state_found": {"method": "HSE06, with r²SCAN's change to the finer mesh in its energy", "higher_by_eV": {"HSE06": 0.04}, "net_spin_μB": 1, "structure": "A 4-fold site of As is empty. A 4-fold site of Al is empty. The two empty sites are 2.46 Å apart. Its largest moments, in μB, are 0.33 on As and 0.31 on As."}}, {"method": "HSE06, with r²SCAN's change to the finer mesh in its energy", "charge": 0, "stable_for_fermi_levels_eV": [0.56, 1.2], "net_spin_μB": 0, "structure": "A 4-fold site of As is empty. A 4-fold site of Al is empty. The two empty sites are 2.46 Å apart.", "energy_eV": {"HSE06": 5401.39}, "of_which_Kumagai_Oba_correction_eV": 0, "nearest_atoms": ["As -0.58 1.96 -1.96", "As 1.96 1.97 0.58", "As 1.96 -0.58 -1.97", "Al -2.44 1.09 2.44", "Al -2.44 -2.44 -1.09", "Al 1.09 -2.44 2.44"], "next_state_found": {"method": "HSE06", "higher_by_eV": {"HSE06": 0.57}, "net_spin_μB": 2, "structure": "A 4-fold site of As is empty. A 4-fold site of Al is empty. The two empty sites are 2.46 Å apart. Its largest moments, in μB, are 0.56 on As, 0.40 on As and 0.40 on As."}}, {"method": "HSE06, with r²SCAN's change to the finer mesh in its energy", "charge": -1, "stable_for_fermi_levels_eV": null, "net_spin_μB": 1, "structure": "A 4-fold site of As is empty. A 4-fold site of Al is empty. The two empty sites are 2.46 Å apart. Its largest moments, in μB, are 0.61 on As.", "energy_eV": {"HSE06": 5402.732}, "of_which_Kumagai_Oba_correction_eV": 0.219}, {"method": "HSE06, with r²SCAN's change to the finer mesh in its energy", "charge": -2, "stable_for_fermi_levels_eV": [1.2, 2.09], "net_spin_μB": 0, "structure": "A 4-fold site of As is empty. A 4-fold site of Al is empty. The two empty sites are 2.46 Å apart.", "energy_eV": {"HSE06": 5403.787}, "of_which_Kumagai_Oba_correction_eV": 0.654, "nearest_atoms": ["Al -1.99 1.99 0.49", "Al 0.49 1.99 -1.99", "Al -2.00 -0.49 -1.99", "As -0.56 -1.98 1.98", "As 1.98 -1.98 -0.56", "As 1.98 0.56 1.98"]}, {"method": "HSE06, with r²SCAN's change to the finer mesh in its energy", "charge": -3, "stable_for_fermi_levels_eV": null, "net_spin_μB": 1, "structure": "A 4-fold site of As is empty. A 4-fold site of Al is empty. The two empty sites are 2.46 Å apart. Its largest moments, in μB, are 0.33 on Al, 0.15 on Al and 0.10 on Al.", "energy_eV": {"HSE06": 5406.005}, "of_which_Kumagai_Oba_correction_eV": 1.297}, {"method": "HSE06, with r²SCAN's change to the finer mesh in its energy", "charge": -4, "stable_for_fermi_levels_eV": null, "net_spin_μB": 0, "structure": "One Al lies between the sites, with 3 As at 2.58 to 2.82 Å and 2 Al at 2.73 to 2.74 Å. A 4-fold site of As is empty, 1.48 Å from the Al. A 4-fold site of Al is empty, 1.05 Å from the Al. A 4-fold site of Al is empty, 3.46 Å from the Al.", "energy_eV": {"HSE06": 5408.428}, "of_which_Kumagai_Oba_correction_eV": 2.141}], "search": {"charges_tried": [-4, -3, -2, -1, 0, 1, 2, 3, 4], "r2SCAN_relaxations_in_the_small_cell": 402, "r2SCAN_relaxations_in_the_main_cell": 72, "HSE06_relaxations": 28}, "host_crystal": {"lattice": "relaxed in r²SCAN", "primitive_cell_Å": ["2.8390 -2.8390 0.0000", "-2.8390 0.0000 -2.8389", "2.8390 2.8390 0.0000"], "atoms_Å": ["Al 0.0000 0.0000 0.0000", "As 1.4195 -1.4195 -1.4195"], "static_permittivity_in_r2SCAN_xx_yy_zz": [10.2, 10.2, 10.2], "supercells": {"small": {"atoms": 64, "nearest_image_Å": 11.4}, "main": {"atoms": 216, "nearest_image_Å": 17.0, "matrix": [[-3, -6, -3], [-3, 0, 3], [-3, 0, -3]], "k_point": [0.23, -0.23, -0.25]}, "large": {"atoms": 512, "nearest_image_Å": 22.7}}}, "notes_on_the_results": {"notes_with_values_in_HSE06_unless_they_name_another_method": ["v_Al–v_As(+2) has another spin within 0.1 eV, so its spin is undecided.", "v_Al(+1) is metastable: in r²SCAN the same atoms are 0.49 eV lower as another defect, which isn't counted and wasn't itself searched. There: One As lies on a 4-fold site of Al, with 3 As at 2.49 Å. A 4-fold site of As is empty, 2.35 Å from the As.", "v_Al(+1) has another spin within 0.1 eV, so its spin is undecided.", "v_Al(0) has another spin within 0.1 eV, so its spin is undecided.", "v_Al(-1) has another spin within 0.1 eV, so its spin is undecided.", "In r²SCAN, at some Fermi levels, the atoms of v_Al are lower as another defect of charge +3, which isn't counted. There: One As lies on a 4-fold site of Al, with 3 As at 2.49 Å. A 4-fold site of As is empty, 2.28 Å from the As."]}, "run_times": ["search of many r²SCAN relaxations, four at a time, in the small cell, 15 runs (62 to 63 atoms): 836 to 2,948 s each on 16 vCPUs (AMD EPYC, Intel Xeon).", "r²SCAN relaxation, in the main cell, 74 runs: 5 to 18 s each on one H100.", "HSE06 band edges, in the primitive cell (2 atoms): 7 s on 32 vCPUs (AMD EPYC).", "r²SCAN band edges, in the primitive cell, 2 runs (2 atoms): 5 to 24 s each on 32 vCPUs (AMD EPYC).", "HSE06 relaxation, in the main cell, 29 runs: 11 to 67 s each on one H100.", "r²SCAN single point, in the main cell on 2×2×2 k-points, 37 runs: 8 to 18 s each on one H100.", "r²SCAN single point, in the main cell, 15 runs: 4 to 7 s each on one H100.", "r²SCAN relaxation, in the large cell, 6 runs: 11 to 42 s each on one H100."]}